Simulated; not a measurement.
{"formula": "Ti3TcRh2", "space_group": "P4/mmm", "property": "relaxed structure and formation energy", "method": {"name": "r²SCAN", "program": "dft", "known_error": "On alloys and other crystals with few anions or none in our tests, it missed measured formation enthalpies by 0.05 eV per atom and volumes by 1.5% on average. Its competing phases and elements may have used any of our builds. Put on one zero, their energies agreed within 0.13 meV per atom in nine of ten, but about one magnetic run in fifty ended in another state."}, "notes": ["A learned potential took the relaxation's first steps, and DFT finished it. No distortion of lower symmetry was looked for, except any that an order of spins or orbitals brings, so the crystal may be unstable against one.", "The hull is built from a list of measured and predicted phases of these elements, in the same method. Most of those were relaxed by a learned potential and then loosely by DFT, which in a few left the potential's cell as it was.", "In our tests the cohesive energies of 22 transition metals missed by 0.4 eV per atom on average, and a compound carries its elements' errors in proportion.", "The density takes Tc's mass number as 98.", "The states at the Fermi level are averaged over about 0.1 eV.", "A label such as Ti1 counts that element's sites, in the structure's order.", "The formation energy is relative to ω-Ti (lower in r²SCAN than its usual form), hcp Tc and fcc Rh.", "Our list of phases has no other structure of this formula, so none was compared.", "Technetium has no stable isotope, so this crystal is radioactive."], "structure": {"cell": {"a": 3.106, "c": 9.161}, "sites": [["Ti", "1a", 0, 0, 0], ["Ti", "2g", 0, 0, 0.3397], ["Tc", "1d", 0.5, 0.5, 0.5], ["Rh", "2h", 0.5, 0.5, 0.1624]], "relaxed_in": "r²SCAN", "before_relaxation": {"source": "a calculated one from the Open Quantum Materials Database", "space_group": "P4/mmm", "cell": {"a": 3.114, "c": 9.175}, "sites": [["Ti", "1a", 0, 0, 0], ["Ti", "2g", 0, 0, 0.3395], ["Tc", "1d", 0.5, 0.5, 0.5], ["Rh", "2h", 0.5, 0.5, 0.1628]]}}, "values": {"formation_energy_eV_per_atom": -0.805, "energy_above_hull_meV_per_atom": 5, "cohesive_energy_eV_per_atom": 6.0, "band_gap_eV": 0.0, "states_at_fermi_level_per_eV_per_atom": 0.59, "unenhanced_sommerfeld_coefficient_mJ_per_K2_per_mol_of_atoms": 1.4, "density_g_per_cm3": 8.41, "volume_Å3_per_atom": 14.73, "magnetic_order": "none", "dimensions_of_bonding": 3, "is_polar": false, "nearest_neighbours_Å": {"Ti–Tc": 2.64, "Ti–Rh": 2.65}, "neighbours": {"Ti1": "8 Rh at 2.65 Å and 6 Ti at 3.11 Å", "Ti2": "4 Tc at 2.64 Å, 4 Rh at 2.73 Å and 6 Ti (1 at 2.94 and 5 at 3.11 Å)", "Tc": "8 Ti at 2.64 Å, 2 Rh at 3.09 Å and 4 Tc at 3.11 Å", "Rh": "8 Ti (4 at 2.65 and 4 at 2.73 Å), 5 Rh (1 at 2.98 and 4 at 3.11 Å) and 1 Tc at 3.09 Å"}, "lowest_mixture_of_other_formulas": [{"formula": "Ti2TcRh", "space_group": "Fm-3m", "share_of_atoms": 0.667, "formation_energy_eV_per_atom": -0.808, "structure_is_from": "the Materials Project"}, {"formula": "TiRh", "space_group": "Cmcm", "share_of_atoms": 0.333, "formation_energy_eV_per_atom": -0.814, "structure_is_by_analogy": true}], "energy_above_that_mixture_meV_per_atom": 5}, "notes_on_the_results": {"notes": ["The relaxed crystal is itself among the listed phases, one from OQMD.", "No lower state came from starting with parallel or opposed spins."]}, "run_times": {"relaxation_and_ground_state": ["The learned potential PET-MAD, first guess at the structure, which DFT may not use (6 atoms): 20 s on 4 vCPUs (AMD EPYC).", "r²SCAN single point, 13 runs: from 6 s (6 atoms, 384 k-points, spin-polarised, light settings) to 23 s (12 atoms, 192 k-points, spin-polarised, light settings) on 4 vCPUs, summing to 2.4 min.", "r²SCAN relaxation (6 atoms, 432 k-points, 5 steps): 6 s on 4 vCPUs (AMD EPYC 9R45).", "r²SCAN single point with band energies (6 atoms, 486 k-points, bands at 234 k-points): 10 s on 4 vCPUs (Intel Xeon 6975P-C).", "Together these used 12 vCPU-minutes."]}}